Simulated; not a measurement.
{"formula": "Zr6AgSb2", "space_group": "P-62m", "property": "plasma frequency and Fermi velocity", "method": {"name": "r²SCAN", "program": "The DFT code and BoltzTraP2 26.3.1", "known_error": "In our tests on 28 metals, its plasma frequencies missed the measured ones by 13% in the median and were mostly too high, most of all in the magnets Fe and FeSn, at 1.7 and 2.6 times the measured."}, "notes": ["BoltzTraP2 interpolated the bands from 108 irreducible k-points. The sums over the Fermi surface are at 300 K, without spin–orbit coupling. The plasma frequency is Drude's, unscreened. All electrons are taken to have one mean free path λ, which isn't calculated. Correlations that make electrons heavier are left out."], "structure": {"cell": {"a": 7.82, "c": 3.798}, "sites": [["Zr", "3f", 0.4073, 0, 0], ["Zr", "3g", 0.7458, 0, 0.5], ["Ag", "1a", 0, 0, 0], ["Sb", "2d", "1/3", "2/3", 0.5]], "relaxed_in": "r²SCAN", "starting_structure": "a calculated one from the Alexandria database"}, "values": {"plasma_frequency_eV": 2.93, "rms_fermi_velocity_1e5_m_per_s": 3.11, "resistivity_times_mean_free_path_1e-16_ohm_m2": 18.7, "lowest_plasma_frequency_eV": 1.72, "highest_plasma_frequency_eV": 4.46, "resistivity_times_mean_free_path_along_best_axis_1e-16_ohm_m2": 8.36, "resistivity_times_mean_free_path_along_worst_axis_1e-16_ohm_m2": 48.7}, "ground_state": {"method": "r²SCAN", "program": "dft", "energy_above_hull_meV_per_atom": 36, "magnetic_order": "none"}, "notes_on_the_results": {"notes": ["The plasma frequency is 1.72 eV in the ab plane and 4.46 along c, with a root mean square of 2.93. On their own k-mesh, these sums have 0.76 states per eV and atom at the Fermi level.", "The resistivity times λ is 48.7 × 10⁻¹⁶ Ω m² in the ab plane and 8.36 along c, with a harmonic mean of 18.7."]}, "run_times": {"this_property": ["r²SCAN single point with band energies (9 atoms, 275 k-points, bands at 49 k-points): 18 s on 4 vCPUs (AMD EPYC).", "r²SCAN single point with band energies, 2 runs (9 atoms, 275 k-points): 11 s (bands at 108 k-points) and 22 s (bands at 320 k-points) on 16 vCPUs (AMD EPYC).", "BoltzTraP2, band interpolation and Boltzmann transport, 2 runs (9 atoms, 9 bands): 3 s (49 irreducible k-points) and 4 s (108 irreducible k-points) on 4 vCPUs (AMD EPYC).", "Together these used 10 vCPU-minutes."]}}